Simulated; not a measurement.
{"formula": "KBa4(BO3)3", "space_group": "Ama2", "property": "spin–orbit splittings at the band edges", "method": {"name": "r²SCAN with spin–orbit coupling", "program": "dft", "known_error": "In our tests on 11 semiconductors with no atom heavier than tellurium, r²SCAN's split-off energies were typically 5% under the measured ones (in Carrier and Wei, arXiv:cond-mat/0403409), while its gaps are usually too narrow, and its spin splittings have had only one test against measurement (Sakano et al., arXiv:1205.3005)."}, "notes": ["The bands, and so the gap, were made self-consistent with spin–orbit coupling, with no atom moved.", "The remaining notes are on the crystal's structure and ground state.", "The gap in r²SCAN is typically 20 to 30% too narrow, by our tests."], "structure": {"cell": {"a": 11.514, "b": 12.566, "c": 7.387}, "sites": [["K", "4b", 0.25, 0.075, -0.0062], ["Ba", "4a", 0, 0, 0.4097], ["Ba", "4b", 0.25, 0.3626, 0.1906], ["Ba", "8c", 0.0324, 0.2839, 0.5602], ["B", "4a", 0, 0, 0.8409], ["B", "4b", 0.25, 0.1275, 0.3762], ["B", "4b", 0.25, 0.3321, 0.7796], ["O", "4a", 0, 0, 0.0278], ["O", "4b", 0.25, 0.0513, 0.5079], ["O", "4b", 0.25, 0.3584, 0.5983], ["O", "8c", 0.0243, 0.4069, 0.2467], ["O", "8c", 0.1464, 0.1669, 0.3011], ["O", "8c", 0.1461, 0.3162, 0.873]], "relaxed_in": "r²SCAN", "starting_structure": "a guess, made by putting other elements into another crystal's structure, and relaxing or resizing it with learned potentials"}, "values": {"r²SCAN_gap_without_the_coupling_eV": 4.47, "r²SCAN_gap_with_the_coupling_eV": 4.47, "valence_top_at": "Γ", "conduction_bottom_at": "Γ", "valence_spin_splitting_meV": 0, "valence_spin_splitting_coefficient_α_eV_Å": "under 0.05", "conduction_spin_splitting_meV": 0, "conduction_spin_splitting_coefficient_α_eV_Å": "under 0.05"}, "ground_state": {"method": "r²SCAN", "program": "dft", "energy_above_hull_meV_per_atom": 0, "magnetic_order": "none"}, "notes_on_the_results": {"notes": ["Without the coupling, neither edge is a threefold level that lies clear of the other bands, so no split-off energy is given.", "Spins at the valence edge: the band's two branches lie within 1 meV of each other. Near Γ they have no splitting that is linear in k, or one with a coefficient under 0.05 eV Å. The fit gives about 0.024, which is too small to be resolved here.", "Spins at the conduction edge: the band's two branches lie within 1 meV of each other. Near Γ they have no splitting that is linear in k, or one with a coefficient under 0.05 eV Å. The fit gives about 0.006, which is too small to be resolved here."]}, "run_times": {"this_property": ["r²SCAN+SOC single point with band energies (34 atoms, 18 k-points, with a search for the band edges over many further k-points): 4.0 min on 16 vCPUs (Intel Xeon)."]}}